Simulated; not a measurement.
{"film": "amorphous In–Ga–Zn oxide (In:Ga:Zn = 2:1:3)", "defect": "one H in an oxygen vacancy", "method": "Plane-wave PAW DFT in VASP 6.6.1, with the potentials In_d, Ga_d_GW, Zn, O and H, at 450 eV, in a periodic amorphous cell of about 72 metal atoms, made self-consistent at the one k-point (¼, ¼, ¼). Each run begins with a rough one in PBEsol, which in a charged cell gives a BRMIX warning, as it starts from neutral atoms. Every run is a single point at a structure that r²SCAN relaxed in our DFT code, in a cell that a learned potential had quenched. A defect's structure is a minimum from a search about one site. It needn't be the lowest there, nor its charge the stable one. The cell has one defect for about 100 O, and a uniform background cancels any charge. Its O are matched to the perfect film's by the least movement, which also names any vacant site, and a distance from the defect is from the nearest of that site and its H. r²SCAN and LAK are meta-GGAs, and HSE06 is a screened hybrid. A quadrupole coupling, as NMR sees it, is C_Q = eQV_zz/h, where V_zz is the largest principal value in size of the electric field gradient at the nucleus, with the atoms at rest and no spin. η is that tensor's asymmetry, from 0 to 1, and near 1 the sign of C_Q means little. Q is 2.85783 for ²H, −25.58 for ¹⁷O, 772 for ¹¹⁵In, 107 for ⁷¹Ga and 122 for ⁶⁷Zn, in mb (Pyykkö, Mol. Phys. 116, 1328, 2018), the last good to 8%. The cores are frozen, so their polarisation is left out. The atoms described are any H, any hydroxyl's O, the nearest metal to any H on metal and, where electrons are trapped, the nearby metal or pair of metals whose spheres gain most s electrons in r²SCAN. Beside an H, those must also match the metals that hold the electrons in our DFT code. If that leaves no O or no metal, the most changed one is added, which is that within 4 Å whose 1s level the defect moves most, up or down. In, Ga and Zn count as bonded to O within 2.65, 2.35 and 2.5 Å, and to H within 2.45, 2.2 and 2.25, and H to O within 1.3.", "film's_making": "The film is modelled by 7 cubic, periodic and stoichiometric cells of 162 atoms, with no surface and no hydrogen of their own. A learned potential cooled each from a melt, at 10 K/ps from 1,900 to 700 K, at no pressure. 3 more of this film's cells were dropped for beginning to crystallise. r²SCAN relaxed the cells to zero pressure, though a cube keeps a shear stress of about 1 GPa, and aged them: it put a vacancy (neutral, and +2) or a proton at each O, or a hydride beside each metal atom, relaxed, undid that and relaxed again, and kept any form that was over 0.04 eV lower with no O–O or metal–metal bond. A wider search can still find lower ones. A sputtered or ALD film isn't made so, and its structure may differ.", "known_errors": "Against PySCF's r²SCAN with all electrons in 11 small molecules, the gradients at In, Ga and Zn were on average 10 to 12% too small with the usual potentials, and 2 to 4% with semicore ones, which free the next s and p shells. With either they were about 4% too small at O, and 3% too large at H. In four cells of amorphous InGaZnO₄, semicore potentials raised In's by 10%, Ga's by 9% and Zn's by 4%. No value here is corrected for that. In five defects' cells with the usual potentials, a cutoff of 600 eV or four k-points moved an element's in r²SCAN by under 1% on average. No larger cell was tried, and no second code has repeated a film.", "lab_check": "Against seven measured couplings of Zn, Ga and O in crystalline oxides and hydroxides, r²SCAN's median miss was 20%, which misses our bar of 15%, LAK's 20% and HSE06's 18%. r²SCAN's were 20 to 26% too small at three Ga, 43% at the one Zn, and up to 17% too large at three O. With semicore potentials, which we tried afterwards, its median miss was 18%. We found none at In or H, or in a film.", "series": "Quadrupole couplings: single H atoms in oxygen vacancies in amorphous In–Ga–Zn oxide (In:Ga:Zn = 2:1:3)", "cell": {"name": "cell 1, site 117", "atoms_with_no_defect": "In24 Ga12 Zn36 O90", "side_Å": 12.56, "film's_density_g/cm³": 6.06}, "charge": "+1", "hydrogen_is": "H on metal", "metals_about_the_vacant_site_in_the_perfect_film": "In2Zn", "atoms_within_4_Å_of_the_defect_or_described_below,_by_their_numbers_in_this_cell,_xyz_in_Å": "the vacant site: -0.07 0.15 -0.03; H 161: 0.00 0.00 0.00; Zn 48: 1.46 0.55 0.83; In 20: 0.47 -1.13 -1.52; In 18: -1.43 0.25 1.78; O 158: 0.46 0.73 -2.68; O 127: 2.53 -0.48 -1.00; O 91: -1.37 2.31 1.20; O 118: 0.46 0.55 2.72; O 74: -2.89 0.29 0.11; O 115: 0.73 -2.73 -0.10; O 97: 1.67 2.39 0.12; O 106: -1.58 -1.79 1.84; O 105: -1.71 -1.35 -2.49; In 2: 0.84 2.77 -1.83; O 153: 2.90 -0.52 1.55; Zn 65: -3.08 -1.23 -1.05; Zn 42: 0.32 3.45 1.10; In 21: -2.87 2.28 -0.62; In 7: -1.10 -3.37 0.62; O 107: -1.28 3.45 -1.45; O 154: -2.68 1.56 -2.66", "nuclei": [{"nucleus": "²H of atom 161", "is": "an H on metal", "neighbours_(and_how_many_O_each_metal_has)": "Zn at 1.77 Å (4 O), In at 1.95 Å (5 O), In at 2.29 Å (5 O); nearest O at 2.77 and 2.81 Å", "C_Q_MHz": {"r²SCAN": -0.036, "LAK": -0.037, "HSE06": -0.037}, "η": {"r²SCAN": 0.73, "LAK": 0.74, "HSE06": 0.74}}, {"nucleus": "¹⁷O of atom 118", "is": "the most changed O within 4 Å", "neighbours_(and_how_many_O_each_metal_has)": "Zn at 2.00 Å (4 O), In at 2.13 Å (5 O), Zn at 2.14 Å (4 O), Zn at 2.14 Å (5 O)", "from_the_defect_Å": 2.81, "in_the_perfect_film": "Zn at 2.01 Å (4 O), Zn at 2.09 Å (5 O), In at 2.16 Å (6 O), In at 2.30 Å (6 O)", "moved_from_there_Å": 0.49, "in_the_perfect_film_in_r²SCAN": {"C_Q_MHz": -1.89, "η": 0.48}, "C_Q_MHz": {"r²SCAN": -0.88, "LAK": -0.8, "HSE06": -1.01}, "η": {"r²SCAN": 0.81, "LAK": 0.67, "HSE06": 0.83}}, {"nucleus": "⁶⁷Zn of atom 48", "is": "the nearest metal to an H on metal", "neighbours": "O at 1.93, 1.99, 2.14 and 2.36 Å; H at 1.77 Å; nearest metal Zn at 2.88 Å", "from_the_defect_Å": 1.77, "in_the_perfect_film": "O at 1.89, 1.90, 1.98 and 2.16 Å; nearest metal Zn at 3.00 Å", "moved_from_there_Å": 0.28, "in_the_perfect_film_in_r²SCAN": {"C_Q_MHz": 33.8, "η": 0.78}, "C_Q_MHz": {"r²SCAN": -19.4, "LAK": -19.6, "HSE06": -19.8}, "η": {"r²SCAN": 0.59, "LAK": 0.6, "HSE06": 0.58}}], "other_atoms_within_4_Å": {"columns": "the atom (and its neighbours), its distance from the defect in Å, C_Q in MHz in the perfect film in r²SCAN, the same here in r²SCAN, LAK and HSE06, and η here in r²SCAN", "rows": ["In 20 (5 O and 1 H, was 6 O) 1.95 -304 228 227 241 0.36", "In 18 (5 O and 1 H, was 6 O) 2.26 -155 312 310 327 0.57", "O 158 (In3Zn) 2.76 -1.01 -0.82 -0.73 -0.90 0.92", "O 127 (InGa2Zn) 2.77 3.56 4.16 4.04 4.31 0.47", "O 91 (In3Zn) 2.80 2.00 1.82 1.67 1.92 0.52", "O 74 (In2Zn2) 2.82 -2.50 -1.96 -1.87 -2.04 0.50", "O 115 (In2Zn) 2.83 4.97 5.36 4.99 5.63 0.51", "O 97 (InZn3) 2.84 -2.51 -2.08 -2.04 -2.14 0.89", "O 106 (In2Zn) 3.01 5.13 5.24 4.85 5.49 0.46", "O 105 (In2GaZn) 3.31 3.66 3.70 3.56 3.80 0.77", "In 2 (6 O) 3.31 -214 -211 -211 -224 0.76", "O 153 (InGaZn2) 3.33 -1.37 -1.42 -1.33 -1.44 0.55", "Zn 65 (4 O) 3.47 -17.9 -15.2 -15.5 -15.7 0.64", "Zn 42 (4 O) 3.52 21.1 23.6 24.1 23.9 0.60", "In 21 (6 O) 3.57 -177 139 137 144 0.83", "In 7 (5 O) 3.60 -194 -136 -134 -145 0.85", "O 107 (In4) 3.79 -1.60 -1.55 -1.58 -1.53 0.79", "O 154 (In3Ga) 3.97 2.57 2.65 2.41 2.84 0.50"]}, "run_times": ["r²SCAN ground state, with core levels and field gradients, in VASP, 2 runs (162 atoms): 709 to 816 s each on 16 vCPUs (AMD EPYC, Intel Xeon).", "LAK ground state, with core levels and field gradients, in VASP (162 atoms): 607 s on 16 vCPUs (AMD EPYC).", "HSE06 ground state, with core levels and field gradients, in VASP (162 atoms): 3,195 s on 16 vCPUs (AMD EPYC)."]}